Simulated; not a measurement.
{"formula": "C6H4N8O3", "space_group": "C2/c", "property": "relaxed structure and formation energy", "method": {"name": "r²SCAN+rVV10", "program": "dft", "known_error": "On molecular and organic crystals with hydrogen in our tests, none with a Hubbard U, it put 14 formation energies 0.1 eV per atom below their measured enthalpies, and made volumes 5% too small, on average. Its competing phases and elements may have used any of our builds. Put on one zero, their energies agreed within 0.13 meV per atom in nine of ten, but about one magnetic run in fifty ended in another state."}, "notes": ["The hull is built from a list of measured and predicted phases of these elements, in the same method. Most of those were relaxed by a learned potential and then loosely by DFT, which in a few left the potential's cell as it was.", "The cohesive energy is relative to free atoms, and not to free molecules.", "An organic compound can lie far above the hull and still keep, since its bonds change only over high barriers.", "The groups are judged by their atoms' distances, and leave out bonds to metals.", "A label such as C1 counts that element's sites, in the structure's order.", "The formation energy is relative to graphite, H₂ molecules, O₂ molecules and N₂ molecules.", "Our list of phases has no other structure of this formula, so none was compared.", "In a crystal of molecules, the gap in r²SCAN+rVV10 was typically 35 to 45% narrower than by G₀W₀ in our tests."], "values": {"formation_energy_eV_per_atom": 0.102, "energy_above_hull_meV_per_atom": 548, "cohesive_energy_eV_per_atom": 4.78, "band_gap_eV": 2.59, "gap_is_direct": false, "least_direct_gap_eV": 2.73, "density_g_per_cm3": 1.82, "volume_Å3_per_atom": 10.28, "magnetic_order": "none", "covalent_groups_of_non_metals_per_formula_unit": {"C6H4N8O3": 1}, "dimensions_of_bonding": 0, "is_polar": false, "nearest_neighbours_Å": {"H–N": 1.01, "C–N": 1.31, "O–N": 1.35}, "neighbours": {"C1 and C2": "1 N at 1.31 Å and 2 C at 1.43 to 1.44 Å", "C3": "2 N at 1.32 and 1.33 Å and 1 C at 1.44 Å", "H1": "1 N at 1.02 Å, facing 1 N at 2.01 Å (N–H···N 161°)", "H2": "1 N at 1.01 Å, facing 1 N at 2.28 Å (N–H···N 120°)", "O1 and O2": "2 N at 1.35 to 1.39 Å (111 to 112° apart)", "N1, N2 and N4": "1 C at 1.31 to 1.32 Å and 1 O at 1.35 to 1.39 Å (C–N–O 105 to 106°)", "N3": "2 H at 1.01 and 1.02 Å (120° apart) and 1 C at 1.33 Å"}, "lowest_mixture_of_other_formulas": [{"formula": "N2", "space_group": "P4_2/mnm", "share_of_atoms": 0.286, "formation_energy_eV_per_atom": -0.047, "structure_is_from": "the Materials Project"}, {"formula": "C3H3O3N3", "space_group": "C2/c", "share_of_atoms": 0.286, "formation_energy_eV_per_atom": -0.711, "structure_is_from": "the Materials Project"}, {"formula": "NH4HCO3", "space_group": "Pccn", "share_of_atoms": 0.238, "formation_energy_eV_per_atom": -0.965, "structure_is_from": "the Materials Project"}, {"formula": "C", "share_of_atoms": 0.191}], "energy_above_that_mixture_meV_per_atom": 548}, "measured": ["Measured at an unlisted temperature: a = 7.168 Å, b = 10.815 Å, c = 12.345 Å and β = 103.16° (Jia et al., Acta Crystallographica E, 2012; COD 2234541). The relaxed volume is 7.4% smaller. In the measured cell, the relaxed fractional coordinates put every atom but H within 0.07 Å of its measured place, and every H within 0.19 Å. A measured place of H is often rough, above all where it was found with X-rays, which hardly see H and put it too near the atom that it is bonded to.", "Measured: volume 11.09 Å³/atom (293 K, diffraction)."], "structure": {"cell": {"a": 7.029, "b": 10.666, "c": 11.962, "beta": 105.73}, "sites": [["C", "8f", 0.0627, 0.1197, 0.2117], ["C", "8f", 0.139, 0.0226, 0.1519], ["C", "8f", 0.2109, 0.4624, 0.9089], ["H", "8f", -0.0029, 0.3655, 0.9571], ["H", "8f", 0.1315, 0.2796, 0.8793], ["O", "4e", 0, 0.3083, 0.25], ["O", "8f", 0.164, 0.1484, 0.5657], ["N", "8f", 0.0671, 0.0908, 0.6347], ["N", "8f", 0.0994, 0.2367, 0.1909], ["N", "8f", 0.097, 0.3624, 0.9095], ["N", "8f", 0.1994, 0.4313, 0.463]], "relaxed_in": "r²SCAN+rVV10", "before_relaxation": {"source": "a measured one from the Crystallography Open Database", "space_group": "C2/c", "cell": {"a": 7.168, "b": 10.815, "c": 12.345, "beta": 103.16}, "sites": [["C", "8f", 0.0604, 0.1226, 0.211], ["C", "8f", 0.1355, 0.0253, 0.151], ["C", "8f", 0.2144, 0.4621, 0.9086], ["H", "8f", 0.02, 0.3658, 0.9526], ["H", "8f", 0.128, 0.2899, 0.8835], ["O", "4e", 0, 0.3089, 0.25], ["O", "8f", 0.1624, 0.1447, 0.5688], ["N", "8f", 0.0642, 0.0853, 0.6363], ["N", "8f", 0.0956, 0.2372, 0.189], ["N", "8f", 0.1026, 0.3631, 0.911], ["N", "8f", 0.2004, 0.4334, 0.4596]]}}, "notes_on_the_results": {"notes": ["DFT reaches this structure both by itself and after a learned potential has taken the relaxation's first steps. No distortion of lower symmetry was looked for, except any that an order of spins or orbitals brings, so the crystal may be unstable against one.", "Its volume ends 7% smaller than in the measured structure from which it began. The calculation leaves out thermal and zero-point expansion.", "The strongest bonds, judged by their lengths, form separate C₆H₄O₃N₈ groups, and the shortest contact between those is H–N at 2.01 Å. Between atoms other than H it is O–O at 2.80 Å.", "The relaxed crystal is itself among the listed phases, and the Materials Project or the COD lists a sample in its space group.", "No moments survive from a start with parallel spins.", "The band gap is indirect, from Γ to a point near k = (0.67, 0, −0.78). The least direct gap lies at a point near k = (0, 0.6, 0). Here k is in the reciprocal axes of the conventional cell."]}, "run_times": {"relaxation_and_ground_state": ["The learned potential PET-MAD, first guess at the structure, which DFT may not use (42 atoms): 17 s on 4 vCPUs (Intel Xeon).", "r²SCAN+rVV10 single point, 2 runs (42 atoms, 24 k-points, spin-polarised): 9 s each on 16 vCPUs (AMD EPYC).", "r²SCAN+rVV10 relaxation, 4 runs (42 atoms): from 14 s (108 k-points, 2 steps) to 25 s (24 k-points, 15 steps) on 16 vCPUs (AMD EPYC), summing to 72 s.", "r²SCAN+rVV10 single point with band energies, 3 runs (42 atoms, 32 k-points): from 9 s (bands at 15 k-points) to 19 s (bands at 77 k-points) on 16 vCPUs (AMD EPYC), summing to 38 s.", "Together these used 35 vCPU-minutes."]}}